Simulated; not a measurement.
{"material": "amorphous SiO₂/largely crystalline HfO₂ with an oxide layer of 75% Ta and 25% P", "family": "dipole layers between amorphous silica and largely crystalline hafnia", "design": {"dopant": "Ta", "codopant": "P", "share": 25}, "added_cations_1e14_per_cm2": {"P": 1.81, "Ta": 5.44}, "method": "Learned potentials made this structure. NEP89 quenched the two films, and PET-MAD relaxed them, and then, with every mass set to 25 u, melted the middle of the stack at 5000 K, held it at 3200 K for 4.5 ps, cooled it to 1400 K in 9 ps and then to 100 K, and relaxed it. r²SCAN at 500 eV (PAW, Γ point, dipole correction) then relaxed it for up to 12 steps, towards 0.12 eV/Å. Atoms tagged 0 stayed where the potentials put them, and those tagged 2 moved as one body. The undoped stacks' and crystalline oxides' values were calculated beforehand in the DFT code, with the same PAW files. A threshold shift is the vacuum step of a blank, which is the same stack with a layer of HfO₂, less this stack's. In trials with P alone, no chain of bonds joined the silica to the hafnia in 3 of 16 cells. The shift of such a cell is that of two separate faces with the oxide between them, and not of a bonded gate stack.", "check_against_measurements": "This method missed its check: for six elements, differences between mean shifts were 0.32 V off, where 0.25 was allowed and predicting no change gives 0.44. That supports a large change's direction, and not its size. The other quantities are unchecked.", "limits": "There is no silicon channel, gate metal or fixed charge, and the layer was put at the interface by hand. The potentials have no explicit long-range electrostatics. PET-MAD's energies favour large dipoles more than r²SCAN's do, so it probably exaggerates differences between layers. The slab's free faces can set its gap. The melt's height is fixed by an assumed volume for each oxide, which the added thickness mostly repeats.", "note": "This is one small glass. Its step scatters from glass to glass by 0.6 to 1.2 V, depending on the layer, so only the mean of many is a prediction. A state's shares are as the DFT code divides it among the atoms, and another division would give other shares.", "zero_of_the_shifts": "The blank only adds HfO₂ to HfO₂, which should shift nothing, yet its vacuum step lies 0.26 ± 0.05 V from that of the stack with no layer, for an unknown cause. So the zero of these shifts is unsure by about that much, and those from the blank were mostly more negative than the measured ones. This layer's mean shift is negative from the blank and positive from the stack with no layer, so the calculation doesn't show which way it moves a threshold.", "threshold_shift_of_all_cells_V": {"mean": -0.209, "standard_error": 0.077, "cells": 125, "mean_from_the_stack_with_no_layer": 0.042}, "r2SCAN": {"vacuum_step_hafnia_less_silica_eV": -2.499, "slab_gap_eV": 2.377, "highest_filled_state_shares": {"O": 0.95, "Si": 0.04, "Hf": 0.01, "Ta": 0.0, "P": 0.0}, "lowest_empty_state_shares": {"O": 0.36, "Si": 0.01, "Hf": 0.05, "Ta": 0.57, "P": 0.0}, "threshold_shift_V": 2.045, "largest_force_left_eV_per_angstrom": 0.041, "dopants": {"P": {"effective_coordination_number": 3.97, "oxygen_bond_angstrom": 1.538, "share_of_its_oxygens_on_Si": 0.0, "share_of_its_oxygens_on_Hf": 0.62}, "Ta": {"effective_coordination_number": 4.39, "oxygen_bond_angstrom": 1.904, "share_of_its_oxygens_on_Si": 0.28, "share_of_its_oxygens_on_Hf": 0.48}}, "Si_O_Si_bridges": 41, "oxygens_on_one_Si": 14, "O_O_bonds": 0}, "structure_from_the_learned_potentials": {"cell_angstrom": [10.5, 10.5, 30.0], "elements": "O O Si Si Si O O O Si O O Si O O Si O Si O Si Si O O O O O Si O Si O O O O Si O Si Si O O Si O O O O Si O O O O O O Si O O Si O O O O O O Si O Si O Si Si O O O Si Si O O O O O O O Hf O O Hf O Hf O Hf Hf O Hf O Hf Hf O O Hf O O O Hf O O O O O O Hf O O Hf O O Hf O O Hf O Hf O Hf O Hf Hf Hf O Hf O Hf O O O Hf O O O O O O O O O Hf O O Hf O O Ta O O O Ta O O O O O O Ta O O O Ta P Ta O O O O O O P Ta", "tags": "1110001110011001101110100001111000000010001001111010111100111110101110002211112111212211122112112221222112211121111121111221221112121211221111121111111111111111111111111111", "positions_angstrom": [[5.61, 9.857, 10.797], [9.997, 1.008, 9.952], [0.904, 6.454, 11.12], [5.177, 0.056, 6.847], [10.236, 8.836, 7.233], [8.065, 0.122, 8.546], [1.65, 2.994, 13.656], [2.38, 9.997, 10.165], [6.152, 2.847, 11.495], [1.141, 4.42, 7.627], [4.697, 5.555, 5.666], [1.248, 4.607, 13.432], [5.252, 3.913, 10.692], [2.021, 5.082, 5.262], [1.091, 3.98, 6.06], [1.298, 8.009, 11.599], [6.902, 9.407, 11.662], [6.965, 6.523, 6.81], [9.156, 10.195, 9.634], [4.866, 4.935, 9.5], [1.274, 6.344, 9.531], [5.476, 10.496, 8.41], [7.948, 6.968, 9.152], [4.266, 1.364, 6.448], [8.49, 2.088, 6.817], [3.159, 6.142, 5.792], [2.283, 10.496, 5.476], [5.481, 0.65, 9.852], [1.706, 5.315, 12.028], [3.269, 4.749, 9.287], [5.433, 6.401, 9.929], [9.384, 10.019, 6.437], [2.674, 8.983, 5.99], [4.204, 9.258, 6.568], [2.622, 1.268, 6.46], [8.585, 3.684, 6.474], [8.774, 4.814, 7.654], [2.877, 6.382, 7.38], [2.582, 1.017, 9.585], [6.706, 0.15, 6.241], [2.934, 7.616, 5.108], [1.292, 8.655, 6.822], [0.804, 0.229, 12.084], [8.154, 0.487, 6.968], [1.854, 2.555, 5.882], [8.354, 9.814, 11.002], [2.173, 5.424, 14.494], [7.491, 5.291, 11.109], [1.734, 2.08, 10.449], [9.471, 7.399, 7.04], [1.923, 1.884, 14.787], [7.084, 4.106, 5.883], [6.972, 7.803, 11.59], [0.371, 1.579, 11.168], [6.577, 1.734, 10.359], [4.594, 7.156, 13.03], [10.009, 3.853, 5.627], [5.543, 4.683, 8.03], [3.124, 9.559, 12.728], [9.879, 6.079, 11.303], [6.98, 6.631, 10.45], [1.424, 2.59, 16.219], [1.86, 9.535, 11.626], [2.164, 1.002, 8.02], [3.208, 5.356, 15.681], [2.068, 5.464, 8.443], [10.108, 2.828, 11.777], [4.089, 1.454, 9.883], [5.124, 2.042, 12.563], [8.352, 6.4, 7.673], [6.032, 5.204, 6.557], [10.206, 9.215, 8.814], [9.405, 3.316, 23.247], [1.9, 10.176, 22.628], [7.76, 4.382, 21.368], [9.449, 9.961, 19.83], [10.177, 4.781, 13.727], [1.624, 6.634, 19.154], [3.342, 8.577, 23.077], [10.132, 1.16, 17.895], [10.016, 1.741, 21.089], [7.303, 4.524, 19.452], [9.984, 8.66, 24.892], [5.989, 3.657, 22.147], [1.93, 1.581, 24.553], [3.111, 1.54, 22.89], [6.102, 6.467, 16.587], [4.961, 5.701, 22.017], [8.975, 4.429, 12.127], [4.159, 3.358, 23.043], [8.717, 1.397, 23.042], [0.734, 0.025, 20.904], [9.378, 7.208, 20.061], [6.841, 4.732, 23.787], [5.996, 10.44, 21.995], [1.047, 3.651, 18.86], [9.796, 7.01, 23.006], [7.243, 7.723, 24.818], [5.967, 6.596, 23.866], [4.655, 1.111, 20.994], [9.91, 10.151, 22.752], [1.535, 3.532, 22.753], [2.011, 8.628, 24.707], [6.733, 2.059, 22.992], [6.893, 6.509, 19.615], [0.656, 6.903, 24.467], [1.754, 6.792, 22.768], [2.164, 1.77, 21.025], [5.42, 7.324, 20.781], [2.412, 4.876, 20.884], [1.923, 5.007, 24.776], [3.671, 1.135, 19.296], [7.32, 0.197, 18.357], [8.936, 8.324, 17.338], [8.071, 8.314, 19.206], [3.575, 8.417, 21.053], [8.75, 5.22, 23.008], [5.714, 3.626, 20.11], [0.774, 3.399, 20.876], [4.151, 6.881, 19.183], [0.59, 6.693, 20.854], [3.054, 5.153, 23.068], [0.542, 3.365, 24.447], [7.953, 5.382, 17.5], [8.413, 8.519, 23.413], [9.926, 1.4, 24.735], [2.624, 8.477, 19.139], [10.186, 4.959, 21.404], [1.114, 8.609, 20.639], [7.41, 10.313, 23.411], [3.128, 5.165, 18.918], [9.946, 5.19, 24.788], [9.627, 8.725, 15.053], [5.427, 8.368, 22.63], [7.445, 6.931, 22.406], [1.995, 0.032, 19.293], [3.972, 6.743, 24.128], [4.338, 0.0, 23.315], [7.513, 9.817, 15.872], [6.629, 9.032, 20.54], [5.784, 10.024, 17.093], [3.611, 3.1, 18.374], [4.252, 9.701, 18.538], [0.718, 10.25, 24.341], [3.412, 1.299, 14.634], [8.9, 3.087, 19.021], [5.21, 0.873, 13.985], [7.556, 1.036, 20.962], [6.289, 8.129, 17.653], [6.894, 4.665, 15.433], [0.894, 9.212, 15.62], [2.452, 5.397, 17.077], [4.296, 6.644, 15.642], [4.028, 3.917, 15.558], [9.192, 3.587, 16.228], [4.922, 1.311, 17.624], [5.917, 1.781, 15.402], [5.014, 3.121, 16.951], [6.506, 10.138, 13.113], [7.564, 7.338, 15.417], [1.064, 0.461, 14.975], [3.818, 8.322, 14.02], [7.808, 4.174, 16.531], [0.049, 2.857, 17.482], [1.965, 8.097, 14.655], [4.836, 9.556, 15.205], [7.384, 3.19, 12.442], [1.56, 8.896, 17.272], [5.236, 4.935, 17.714], [7.003, 3.118, 17.384], [8.341, 8.552, 15.931], [8.55, 1.112, 19.403]]}, "structure_after_r2SCAN": {"cell_angstrom": [10.5, 10.5, 30.0], "elements": "O O Si Si Si O O O Si O O Si O O Si O Si O Si Si O O O O O Si O Si O O O O Si O Si Si O O Si O O O O Si O O O O O O Si O O Si O O O O O O Si O Si O Si Si O O O Si Si O O O O O O O Hf O O Hf O Hf O Hf Hf O Hf O Hf Hf O O Hf O O O Hf O O O O O O Hf O O Hf O O Hf O O Hf O Hf O Hf O Hf Hf Hf O Hf O Hf O O O Hf O O O O O O O O O Hf O O Hf O O Ta O O O Ta O O O O O O Ta O O O Ta P Ta O O O O O O P Ta", "tags": "1110001110011001101110100001111000000010001001111010111100111110101110002211112111212211122112112221222112211121111121111221221112121211221111121111111111111111111111111111", "positions_angstrom": [[5.64, 9.791, 10.753], [9.981, 0.979, 10.002], [0.937, 6.452, 11.121], [5.177, 0.056, 6.847], [10.236, 8.836, 7.233], [8.065, 0.122, 8.546], [1.683, 2.874, 13.558], [2.434, 9.974, 10.155], [6.203, 2.84, 11.498], [1.141, 4.42, 7.627], [4.697, 5.555, 5.666], [1.323, 4.509, 13.35], [5.264, 3.868, 10.69], [2.021, 5.082, 5.262], [1.091, 3.98, 6.06], [1.395, 7.984, 11.622], [6.921, 9.302, 11.61], [6.965, 6.523, 6.81], [9.154, 10.173, 9.626], [4.868, 4.907, 9.5], [1.256, 6.342, 9.525], [5.476, 10.496, 8.41], [7.958, 6.99, 9.14], [4.266, 1.364, 6.448], [8.49, 2.088, 6.817], [3.159, 6.142, 5.792], [2.283, 10.496, 5.476], [5.509, 0.623, 9.855], [1.736, 5.251, 11.953], [3.267, 4.751, 9.299], [5.454, 6.355, 9.956], [9.384, 10.019, 6.437], [2.674, 8.983, 5.99], [4.204, 9.258, 6.568], [2.622, 1.268, 6.46], [8.585, 3.684, 6.474], [8.774, 4.814, 7.654], [2.877, 6.382, 7.38], [2.616, 0.997, 9.572], [6.706, 0.15, 6.241], [2.934, 7.616, 5.108], [1.292, 8.655, 6.822], [0.888, 0.214, 12.09], [8.154, 0.487, 6.968], [1.854, 2.555, 5.882], [8.364, 9.735, 10.98], [2.345, 5.265, 14.376], [7.588, 5.191, 10.962], [1.753, 2.052, 10.43], [9.471, 7.399, 7.04], [1.94, 1.766, 14.694], [7.084, 4.106, 5.883], [7.0, 7.702, 11.593], [0.408, 1.553, 11.167], [6.611, 1.688, 10.398], [4.587, 7.038, 12.904], [10.009, 3.853, 5.627], [5.543, 4.683, 8.03], [3.224, 9.523, 12.726], [9.908, 6.138, 11.392], [7.017, 6.564, 10.415], [1.525, 2.524, 16.118], [1.942, 9.515, 11.621], [2.164, 1.002, 8.02], [3.378, 5.193, 15.562], [2.068, 5.464, 8.443], [10.156, 2.827, 11.764], [4.117, 1.428, 9.924], [5.217, 2.013, 12.614], [8.352, 6.4, 7.673], [6.032, 5.204, 6.557], [10.206, 9.215, 8.814], [9.574, 3.248, 23.106], [2.068, 10.109, 22.487], [7.912, 4.342, 21.214], [9.619, 9.886, 19.726], [10.277, 4.727, 13.723], [1.792, 6.548, 19.044], [3.511, 8.509, 22.936], [10.336, 1.127, 17.861], [10.179, 1.679, 20.966], [7.441, 4.478, 19.305], [10.152, 8.592, 24.75], [6.152, 3.585, 22.005], [2.099, 1.514, 24.412], [3.28, 1.472, 22.749], [6.235, 6.438, 16.519], [5.141, 5.648, 21.881], [9.03, 4.421, 12.118], [4.328, 3.291, 22.902], [8.885, 1.33, 22.901], [0.899, -0.047, 20.762], [9.512, 7.173, 19.858], [7.009, 4.665, 23.646], [6.162, 10.367, 21.863], [1.182, 3.671, 18.746], [9.965, 6.942, 22.865], [7.411, 7.655, 24.677], [6.136, 6.529, 23.725], [4.812, 1.086, 20.928], [10.079, 10.084, 22.611], [1.703, 3.464, 22.612], [2.18, 8.56, 24.566], [6.921, 2.005, 22.862], [7.031, 6.465, 19.43], [0.825, 6.835, 24.326], [1.922, 6.724, 22.627], [2.326, 1.715, 20.889], [5.582, 7.267, 20.631], [2.623, 4.76, 20.759], [2.091, 4.94, 24.635], [3.845, 1.073, 19.216], [7.586, 0.018, 18.226], [9.111, 8.297, 17.116], [8.203, 8.32, 19.002], [3.771, 8.4, 20.9], [8.918, 5.152, 22.867], [5.853, 3.579, 19.969], [0.945, 3.338, 20.747], [4.31, 6.821, 19.025], [0.688, 6.656, 20.684], [3.222, 5.085, 22.926], [0.711, 3.297, 24.306], [8.085, 5.35, 17.362], [8.581, 8.452, 23.272], [10.094, 1.332, 24.594], [2.77, 8.414, 18.99], [10.363, 4.9, 21.286], [1.284, 8.536, 20.538], [7.578, 10.245, 23.27], [3.281, 5.084, 18.801], [10.115, 5.123, 24.647], [9.688, 8.635, 14.8], [5.595, 8.3, 22.488], [7.616, 6.876, 22.264], [2.165, -0.052, 19.192], [4.14, 6.676, 23.987], [4.506, -0.067, 23.174], [7.633, 9.787, 15.697], [6.777, 8.974, 20.39], [5.924, 10.063, 16.928], [3.701, 2.97, 18.242], [4.345, 9.683, 18.302], [0.886, 10.182, 24.2], [3.423, 1.177, 14.561], [9.025, 3.027, 18.903], [5.187, 0.712, 13.898], [7.715, 0.957, 20.829], [6.45, 8.132, 17.516], [7.087, 4.658, 15.259], [0.913, 9.084, 15.572], [2.618, 5.274, 16.96], [4.442, 6.5, 15.533], [4.206, 3.76, 15.488], [9.362, 3.574, 16.118], [5.387, 1.316, 17.873], [5.874, 1.446, 15.482], [5.176, 3.004, 16.924], [6.492, 10.015, 13.062], [7.621, 7.298, 15.279], [1.094, 0.343, 14.957], [3.867, 8.176, 13.961], [7.97, 4.158, 16.362], [0.185, 2.838, 17.393], [2.014, 7.997, 14.61], [4.896, 9.388, 15.148], [7.421, 3.208, 12.464], [1.626, 8.779, 17.213], [5.393, 4.828, 17.622], [7.182, 3.07, 17.184], [8.441, 8.51, 15.724], [8.728, 1.04, 19.276]]}, "run_times": ["melt and quench of 2 cells with the learned potential PET-MAD, 64 runs (172 atoms): 3,131 to 8,071 s each on 4 vCPUs (AMD EPYC).", "r²SCAN relaxation, 128 runs (172 atoms): 114 to 1,486 s each on 16 vCPUs (AMD EPYC, Intel Xeon).", "HSE06 single point, 4 runs (172 atoms): 612 to 1,026 s each on 16 vCPUs (AMD EPYC, Intel Xeon)."]}